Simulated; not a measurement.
{"formula": "BaMg4Sn3", "space_group": "P4/mmm", "property": "plasma frequency and Fermi velocity", "method": {"name": "r²SCAN", "program": "The DFT code and BoltzTraP2 26.3.1", "known_error": "In our tests on 28 metals, its plasma frequencies missed the measured ones by 13% in the median and were mostly too high, most of all in the magnets Fe and FeSn, at 1.7 and 2.6 times the measured."}, "notes": ["BoltzTraP2 interpolated the bands from 224 irreducible k-points. The sums over the Fermi surface are at 300 K, without spin–orbit coupling. The plasma frequency is Drude's, unscreened. All electrons are taken to have one mean free path λ, which isn't calculated. Correlations that make electrons heavier are left out."], "caution": "Some of these results are doubtful; see the notes after them.", "structure": {"cell": {"a": 4.895, "c": 9.361}, "sites": [["Ba", "1a", 0, 0, 0], ["Mg", "4i", 0, 0.5, 0.3212], ["Sn", "1b", 0, 0, 0.5], ["Sn", "2h", 0.5, 0.5, 0.1541]], "relaxed_in": "r²SCAN", "starting_structure": "a calculated one from the Alexandria database"}, "values": {"plasma_frequency_eV": 1.31, "rms_fermi_velocity_1e5_m_per_s": 4.31, "resistivity_times_mean_free_path_1e-16_ohm_m2": 129, "lowest_plasma_frequency_eV": 1.06, "highest_plasma_frequency_eV": 1.42, "resistivity_times_mean_free_path_along_best_axis_1e-16_ohm_m2": 116, "resistivity_times_mean_free_path_along_worst_axis_1e-16_ohm_m2": 167}, "ground_state": {"method": "r²SCAN", "program": "dft", "energy_above_hull_meV_per_atom": 0, "magnetic_order": "none"}, "notes_on_the_results": {"notes": ["The plasma frequency is 1.42 eV in the ab plane and 1.06 along c, with a root mean square of 1.31. On their own k-mesh, these sums have 0.099 states per eV and atom at the Fermi level.", "The resistivity times λ is 116 × 10⁻¹⁶ Ω m² in the ab plane and 167 along c, with a harmonic mean of 129.", "In this method it has few carriers, whose number rests on a slight overlap of the bands, so these figures are only rough."]}, "run_times": {"this_property": ["r²SCAN single point with band energies, 2 runs (8 atoms, 192 k-points): 17 s (bands at 50 k-points) and 18 s (bands at 105 k-points) on 4 vCPUs (AMD EPYC).", "r²SCAN single point with band energies, 3 runs (8 atoms, 192 k-points): from 10 s (bands at 224 k-points) to 13 s (bands at 320 k-points) on 16 vCPUs (AMD EPYC), summing to 34 s.", "BoltzTraP2, band interpolation and Boltzmann transport, 3 runs (8 atoms, 5 bands): from 4 s (50 irreducible k-points) to 8 s (105 irreducible k-points) on 4 vCPUs (AMD EPYC), summing to 17 s.", "Together these used 13 vCPU-minutes."]}}